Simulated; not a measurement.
{"material": "P-6m2 TaN(10-11) on Cmc2₁ MoP₂(111)", "family": "joints between two conductors", "design": {"substrate": "MoP2", "film": "TaN P-6m2", "fit": 1}, "method": "One abrupt interface between two stoichiometric slabs in vacuum, at 0 K, with the film strained to the substrate. Indices are on the axes of each space group's standard setting. Each crystal was relaxed beforehand in r²SCAN+rVV10 in VASP. The learned potential PET-MAD ranked its faces and endings, and with D3 chose the arrangement, and but for magnetic metals and some other magnets set the film's thinning and inner displacements and each slab's far face, which DFT holds as they are. r²SCAN+rVV10 in our DFT code (PAW, 480 eV, dipole correction) relaxed up to 6 Å on each side of the interface, and the same atoms of each slab alone, for up to three pairs of endings. The values are those of the pair with the highest work of separation less the cost of its two cuts, which is the potential's less what the bare slabs gain in DFT.", "check_against_measurements": {"summary": "The works were compared with published values for 30 pairs. The 6 pairs of solid elements, whose values rest on estimated surface energies, were 0.27 J/m² off (root mean square), but the 24 of a metal on a carbide, nitride or boride, mostly measured as liquid drops and then raised by 28% (the median by which the solid metals' calculated surface energies exceed their liquids' measured surface tensions), were 1.3 J/m² too high on average, and their differences hardly beat predicting none (1.15 against 1.26 J/m²). The work functions of 41 faces, nearly all of elements, were 0.31 eV off, and 0.11 eV too low on average. Works between other compounds, and the distance, are unchecked. About a fifth of the library was added after this comparison: most of its magnets, ordered alloys and semimetals, every crystal of over 24 atoms, and those with Pr, Nd or a noble gas.", "properties": {"work of separation": {"bar": "missed, with an error in a change of 1.18 J/m², against a bar of 0.45 and 1.44 for predicting no change", "least_change_taken_as_resolved": "1.45 J/m²"}, "contact potential": {"bar": "missed, with an error in a change of 0.41 eV, against a bar of 0.30 and 0.82 for predicting no change", "least_change_taken_as_resolved": "0.45 eV"}}}, "warnings": ["Nothing tests how far the two crystals would react in time, or whether this interface could be grown. Other faces, endings or oxygen contents can give very different values."], "substrate": {"formula": "MoP2", "space_group": "Cmc2_1", "lattice_lengths_A": [3.156, 11.183, 4.99], "face": "(111)", "cells_in_the_ending": 1, "outer_planes_before_relaxing": "MoP₂, P at 0.5 Å, Mo at 1.0 Å, P at 1.4 Å", "on_the_relaxed_bare_face": "each element's outermost atom lies at a depth of 0.0 Å for P and 0.3 Å for Mo", "bare_work_function_eV": 4.86}, "film": {"formula": "TaN", "space_group": "P-6m2", "lattice_lengths_A": [2.931, 2.931, 2.881], "face": "(10-11)", "cells_in_the_ending": 1, "outer_planes_before_relaxing": "Ta, N at 0.3 Å, Ta at 1.9 Å, N at 2.2 Å", "on_the_relaxed_bare_face": "each element's outermost atom lies at a depth of 0.0 Å for Ta and 0.3 Å for N", "note": "The lattice lengths are the unstrained crystal's, and the bare levels the strained film's.", "bare_work_function_eV": 4.2}, "fit": "3 cells of TaN(10-11) on 1 of MoP₂(111), with [01-1-1] along [1-10], in 33.9 Å² and 72 atoms; the film is strained by +1.3% and −0.7% in the plane and +0.1% along its normal", "values": {"work_of_separation_J_per_m2": 4.07, "shortest_distance_across_A": 2.49, "contact_potential_eV": -0.65}, "standard_errors": {}, "definitions": {"work_of_separation_J_per_m2": "The energy to part the interface into two relaxed slabs, with the film still strained.", "shortest_distance_across_A": "The shortest distance between an atom of the substrate and one of the film.", "contact_potential_eV": "The film's work function less the substrate's, on the bare faces that join."}, "search": ["the learned potential PET-MAD, with D3's dispersion, relaxed 32 placings, and has a work of separation of 4.05 J/m² for this one", "MoP₂ ends, before relaxing and in one cell of its face, in MoP₂, P at 0.5 Å, Mo at 1.0 Å, P at 1.4 Å", "TaN ends, before relaxing and in one cell of its face, in Ta, N at 0.3 Å, Ta at 1.9 Å, N at 2.2 Å"], "other_endings": [], "bonding": "shortest distance across 2.49 Å (Ta–P, the film's atom first); contacts within 1.17 times their covalent radii and 0.7 Å of both atoms' shortest: Ta–P 17.7 per nm² at 2.49–3.24 Å, N–Mo 2.9 per nm² at 2.51 Å, Ta–Mo 5.9 per nm² at 2.73–2.86 Å", "structure": {"cell_A": [[5.81, 0.0, 0.0], [0.857, 5.842, 0.0], [0.0, 0.0, 38.4]], "symbols": "P Mo P P Mo P P Mo P P Mo P P Mo P P Mo P P Mo P P Mo P P Mo P P Mo P N Ta N Ta N Ta N Ta N Ta N Ta N Ta N Ta N Ta N Ta N Ta N Ta N Ta N Ta N Ta N Ta N Ta N Ta N Ta N Ta N Ta", "substrate_atoms": 30, "positions_from_the_learned_potential_A": [[3.01, 1.03, 6.52], [3.13, 3.26, 7.08], [5.23, 4.48, 7.36], [2.35, 5.56, 7.42], [5.1, 0.91, 7.76], [0.84, 2.86, 7.8], [3.75, 2.5, 9.14], [3.94, 4.96, 9.47], [5.27, 0.14, 10.0], [2.33, 1.33, 10.26], [5.95, 2.53, 10.27], [1.73, 4.42, 10.48], [4.64, 4.09, 11.67], [3.95, 0.7, 12.04], [0.32, 1.74, 12.61], [3.22, 2.95, 12.83], [1.01, 4.12, 12.85], [1.73, 0.19, 13.08], [5.48, 5.67, 14.26], [4.81, 2.27, 14.63], [1.19, 3.3, 15.19], [4.06, 4.52, 15.42], [1.84, 5.68, 15.45], [2.62, 1.75, 15.59], [5.5, 1.44, 17.02], [5.61, 3.87, 17.13], [1.94, 4.96, 17.84], [4.07, 0.21, 18.17], [1.93, 1.44, 17.81], [3.43, 3.39, 18.18], [3.17, 3.82, 31.88], [2.45, 0.08, 31.63], [1.83, 5.4, 30.05], [3.25, 3.73, 29.75], [4.02, 5.1, 28.14], [1.86, 5.36, 27.85], [1.78, 0.89, 26.27], [4.05, 5.06, 25.95], [2.62, 4.47, 24.38], [1.81, 0.85, 24.04], [4.83, 4.16, 22.48], [2.64, 4.44, 22.13], [3.44, 5.76, 20.71], [2.66, 2.18, 20.26], [0.95, 1.88, 31.88], [1.09, 3.98, 31.63], [5.42, 3.45, 30.05], [1.02, 1.78, 29.75], [1.8, 3.15, 28.14], [5.45, 3.42, 27.85], [6.22, 4.79, 26.27], [1.83, 3.11, 25.95], [0.4, 2.53, 24.38], [6.26, 4.75, 24.04], [2.6, 2.2, 22.51], [0.43, 2.5, 22.12], [1.23, 3.84, 20.66], [0.4, 0.26, 20.15], [5.39, 5.77, 31.88], [4.68, 2.03, 31.63], [3.2, 1.5, 30.05], [5.47, 5.67, 29.75], [5.39, 1.21, 28.14], [3.22, 1.47, 27.85], [4.0, 2.84, 26.27], [5.42, 1.16, 25.95], [3.99, 0.58, 24.38], [4.04, 2.8, 24.04], [0.38, 0.27, 22.47], [4.02, 0.54, 22.12], [4.83, 1.9, 20.66], [4.86, 4.15, 20.18]], "relaxed_positions_A": [[3.01, 1.03, 6.52], [3.13, 3.26, 7.08], [5.23, 4.48, 7.36], [2.35, 5.56, 7.42], [5.1, 0.91, 7.76], [0.84, 2.86, 7.8], [3.75, 2.5, 9.14], [3.94, 4.96, 9.47], [5.27, 0.14, 10.0], [2.33, 1.33, 10.26], [5.95, 2.53, 10.27], [1.73, 4.42, 10.48], [4.64, 4.09, 11.67], [3.95, 0.7, 12.04], [0.32, 1.74, 12.61], [3.22, 2.95, 12.83], [1.01, 4.12, 12.85], [1.73, 0.19, 13.08], [5.48, 5.67, 14.26], [4.8, 2.25, 14.63], [1.17, 3.28, 15.19], [4.08, 4.51, 15.41], [1.84, 5.67, 15.44], [2.59, 1.72, 15.7], [5.61, 1.41, 16.99], [5.61, 3.81, 17.16], [1.95, 4.8, 17.71], [4.14, 0.17, 18.04], [1.95, 1.18, 18.06], [3.43, 3.31, 18.11], [2.81, 4.38, 31.8], [2.1, 0.64, 31.55], [1.47, 5.96, 29.98], [2.89, 4.29, 29.68], [3.66, 5.66, 28.06], [1.5, 5.92, 27.77], [1.42, 1.45, 26.19], [3.7, 5.62, 25.87], [2.25, 5.04, 24.28], [1.45, 1.42, 23.97], [4.45, 4.74, 22.38], [2.28, 5.03, 22.04], [3.04, 6.43, 20.48], [2.23, 2.81, 20.24], [0.59, 2.44, 31.8], [0.73, 4.54, 31.55], [5.06, 4.01, 29.98], [0.67, 2.34, 29.68], [1.44, 3.71, 28.06], [5.09, 3.98, 27.77], [5.87, 5.35, 26.19], [1.48, 3.67, 25.87], [0.03, 3.09, 24.29], [5.89, 5.32, 23.97], [2.23, 2.79, 22.41], [0.04, 3.06, 22.08], [0.84, 4.44, 20.61], [0.01, 0.83, 20.12], [5.04, 6.33, 31.8], [4.32, 2.59, 31.55], [2.84, 2.06, 29.98], [5.11, 6.23, 29.68], [5.03, 1.77, 28.06], [2.87, 2.03, 27.77], [3.64, 3.4, 26.19], [5.06, 1.72, 25.87], [3.62, 1.15, 24.29], [3.67, 3.37, 23.97], [0.01, 0.84, 22.37], [3.64, 1.11, 22.05], [4.44, 2.44, 20.61], [4.52, 4.64, 20.11]], "largest_force_eV_per_A": 0.051}, "run_times": ["structure search with the learned potential PET-MAD and D3 (72 atoms): 112 s on 16 vCPUs (AMD EPYC).", "r²SCAN+rVV10 relaxation of a slab in our DFT code, 3 runs (30 to 72 atoms): 36 to 524 s each on 16 vCPUs (AMD EPYC).", "r²SCAN+rVV10 single point of a slab in our DFT code, 3 runs (30 to 72 atoms): 23 to 97 s each on 16 vCPUs (AMD EPYC)."]}